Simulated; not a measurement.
{"formula": "SrCaAuZn", "space_group": "Amm2", "property": "Bader charges", "method": {"name": "r²SCAN, with Bader's analysis of the density", "program": "our DFT code", "known_error": "In our tests on over 100 crystals, our DFT code's and VASP's mean charges of an element differed by 0.01 e in the median, and by about 0.3 e at most, in perchlorates, where our DFT code's match a calculation with all the electrons."}, "notes": ["A Bader charge is not an oxidation state: in a salt it's usually smaller, and in an alloy it also counts how the atoms share the space.", "Our own script averages the atoms' charges, and gives any maximum of the density on a bond between two like atoms of a non-metal or metalloid to those atoms.", "Electrons between the atoms, as in an electride, count as an atom's unless the density has a maximum there.", "The values leave out spin–orbit coupling."], "structure": {"cell": {"a": 4.485, "b": 4.36, "c": 11.465}, "sites": [["Sr", "2a", 0, 0, 0], ["Ca", "2b", 0.5, 0, 0.2848], ["Au", "2b", 0.5, 0, 0.586], ["Zn", "2a", 0, 0, 0.7121]], "relaxed_in": "r²SCAN", "starting_structure": "a calculated one from the Alexandria database"}, "values": {"mean_charges_e": {"Sr": 1.3, "Ca": 1.33, "Au": -1.7, "Zn": -0.93}, "mean_basin_volumes_Å3": {"Sr": 21.7, "Ca": 17.2, "Au": 40.2, "Zn": 33.0}}, "ground_state": {"method": "r²SCAN", "program": "our DFT code", "energy_above_hull_meV_per_atom": 33, "magnetic_order": "none"}, "run_times": {"this_property": ["Our DFT code, r²SCAN single point with Bader charges (4 atoms, 1,944 k-points): 48 s on 4 vCPUs (AMD EPYC)."]}}